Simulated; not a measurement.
{"formula": "GaAl3N4", "space_group": "Cm", "property": "surface energy and band edges", "of": {"face": "(1 0 -1)", "terminations": ["Al2N2, with GaAlN2 at 0.90 Å beneath it as cut", "GaAlN2, with Al2N2 at 0.90 Å beneath it as cut"]}, "method": {"name": "r²SCAN on a slab, with HSE06 for the band edges that are marked so", "program": "dft", "known_error": "In our tests on ten faces, ionisation energies were on average 0.4 eV off in HSE06 and 0.8 in r²SCAN, and up to 1.1 and 1.7 too low (MgO), and seven faces' affinities 0.3 and 0.4 eV off on average, and up to 0.9 and 1.2; the surface energy is untested."}, "notes": ["The band edges are the crystal's own, and leave out the face's states in the gap, which either side may hold.", "The cut breaks 9.5 Al–N (1.88 to 1.90 Å) and 3.2 Ga–N (1.94 Å) bonds per nm², for the two new faces together.", "The slab's two sides differ, so its energy and stress are their means, and any pair of numbers is in the order of the terminations.", "The slab is bare and stoichiometric. A learned potential (PET-OMat) chose its cut and starting positions, from which r²SCAN relaxed it, with its middle held. A reconstruction may have been missed.", "The remaining notes are on the crystal's structure and ground state.", "The gap in r²SCAN is typically 20 to 30% too narrow, by our tests."], "caution": "Some of these results are doubtful; see the notes after them.", "structure": {"cell": {"a": 11.437, "b": 3.125, "c": 5.41, "beta": 118.23}, "sites": [["Ga", "2a", 0, 0, 0], ["Al", "2a", 0.2479, 0, 0.5825], ["Al", "2a", 0.4992, 0, 0.4999], ["Al", "2a", 0.7503, 0, 0.0836], ["N", "2a", 0.1937, 0, 0.1936], ["N", "2a", 0.4357, 0, 0.7633], ["N", "2a", 0.6886, 0, 0.6899], ["N", "2a", 0.9389, 0, 0.2791]], "relaxed_in": "r²SCAN", "starting_structure": "an ordered model of a disordered alloy, made by putting other elements into a structure from the Materials Project or the Crystallography Open Database and relaxing it with the learned potential PET-OMat", "slab": {"atoms": 48, "thickness_A": 16.2, "surface_cell": {"a": 3.13, "b": 10.08, "gamma": 90.0}}}, "values": {"mean_surface_energy_J_per_m2": 2.26, "ionisation_energy_eV": [6.09, 6.16], "electron_affinity_eV": [1.99, 2.06], "ionisation_energy_hse06_eV": [6.58, 6.6], "electron_affinity_hse06_eV": [1.69, 1.71], "filled_surface_states_above_valence_top_eV": 0.37, "empty_surface_states_below_conduction_bottom_eV": 0.81, "mean_tensile_surface_stress_averaged_over_directions_N_per_m": -1.7, "outer_atoms_move_out_from_slab_middle_A": [{"N": -0.02, "Al": -0.27}, {"N": -0.08, "Ga": -0.23, "Al": -0.26}]}, "ground_state": {"method": "r²SCAN", "program": "dft", "energy_above_hull_meV_per_atom": 5, "magnetic_order": "none"}, "notes_on_the_results": {"notes": ["The surface stress isn't converged with thickness: a thinner slab gives -1.3 N/m."]}, "run_times": {"this_property": ["The learned potential PET-OMat, first guess at the structure, which DFT may not use (8 atoms): 10 s on 4 vCPUs (Intel Xeon).", "The learned potential PET-OMat, screening and relaxations of candidate slabs, 4 runs (at most 128 atoms): from 51 s (1 face) to 3.0 min (14 faces) on 16 vCPUs, summing to 6.5 min.", "r²SCAN single point, 16 runs: from 9 s (24 atoms, 28 k-points, cell with vacuum) to 2.0 min (40 atoms, 180 k-points, cell with vacuum) on 16 vCPUs (AMD EPYC), summing to 12 min.", "r²SCAN single point, 7 runs: from 9 s (8 atoms, 140 k-points) to 56 s (32 atoms, 14 k-points, cell with vacuum) on 4 vCPUs, summing to 2.6 min.", "r²SCAN relaxation in a fixed cell (32 atoms, 12 k-points, cell with vacuum, 5 steps): 43 s on 4 vCPUs (Intel Xeon Platinum 8488C).", "r²SCAN relaxation in a fixed cell, 7 runs (cell with vacuum): from 13 s (24 atoms, 18 k-points, 5 steps) to 76 s (40 atoms, 84 k-points, 5 steps) on 16 vCPUs (AMD EPYC), summing to 4.1 min.", "r²SCAN single point with band energies (48 atoms, 14 k-points, bands at 23 k-points, cell with vacuum): 37 s on 16 vCPUs (AMD EPYC).", "r²SCAN single point with band energies, 2 runs (8 atoms, bands at 1 k-point): 4 s (72 k-points) and 4 s (80 k-points) on 4 vCPUs (Intel Xeon).", "HSE06 single point (8 atoms, 72 k-points): 5 s on 16 vCPUs (AMD EPYC).", "HSE06 single point, 3 runs (cell with vacuum): from 3.2 min (32 atoms, 8 k-points) to 6.1 min (24 atoms, 28 k-points) on 16 vCPUs (AMD EPYC), summing to 14 min.", "Together these used 10 vCPU-hours.", "These runs were for 4 cuts of its faces together."]}}